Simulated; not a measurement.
{"formula": "NiPt", "space_group": "P4/mmm", "property": "plasma frequency and Fermi velocity", "method": {"name": "r²SCAN", "program": "The DFT code and BoltzTraP2 26.3.1", "known_error": "In our tests on 28 metals, its plasma frequencies missed the measured ones by 13% in the median and were mostly too high, most of all in the magnets Fe and FeSn, at 1.7 and 2.6 times the measured."}, "notes": ["BoltzTraP2 interpolated the bands from 630 irreducible k-points. The sums over the Fermi surface are at 300 K, without spin–orbit coupling. The plasma frequency is Drude's, unscreened. All electrons are taken to have one mean free path λ, which isn't calculated. Correlations that make electrons heavier are left out.", "These are the figures of the magnetic order that is given, and can change much with that order.", "The remaining notes are on the crystal's structure and ground state.", "r²SCAN can give a metal moments that are too large, or that the real one lacks, and can choose the wrong order."], "caution": "The crystal's structure or ground state is in some doubt; see the notes after the results.", "structure": {"cell": {"a": 2.71, "c": 3.572}, "sites": [["Ni", "1a", 0, 0, 0], ["Pt", "1d", 0.5, 0.5, 0.5]], "relaxed_in": "r²SCAN", "starting_structure": "a calculated one from the Materials Project"}, "values": {"plasma_frequency_eV": 7.15, "rms_fermi_velocity_1e5_m_per_s": 5.01, "resistivity_times_mean_free_path_1e-16_ohm_m2": 5.75, "lowest_plasma_frequency_eV": 6.72, "highest_plasma_frequency_eV": 7.36, "resistivity_times_mean_free_path_along_best_axis_1e-16_ohm_m2": 5.51, "resistivity_times_mean_free_path_along_worst_axis_1e-16_ohm_m2": 6.32, "spin_polarisation_of_current_percent": 13}, "ground_state": {"method": "r²SCAN", "program": "dft", "energy_above_hull_meV_per_atom": 0, "magnetic_order": "ferromagnetic"}, "notes_on_the_results": {"notes": ["The plasma frequency is 7.36 eV in the ab plane and 6.72 along c, with a root mean square of 7.15.", "The resistivity times λ is 5.51 × 10⁻¹⁶ Ω m² in the ab plane and 6.32 along c, with a harmonic mean of 5.75.", "The mean plasma frequency is 5.37 eV for the majority spin and 4.73 eV for the minority spin, which add in squares. In these sums the two spins have 0.20 and 0.83 states per eV and atom, with root-mean-square velocities of 8.54 and 3.69 × 10⁵ m/s. With one relaxation time, the current's spin polarisation is 13%, in favour of the majority spin.", "The remaining notes are on the crystal's structure and ground state.", "Learned potentials relaxed some other structures of this formula and put them higher, and DFT didn't calculate them, so one may still be lower."]}, "run_times": {"this_property": ["r²SCAN single point with band energies, 3 runs (2 atoms, 7,776 k-points, spin-polarised): from 28 s (bands at 245 k-points) to 57 s (bands at 630 k-points) on 4 vCPUs, summing to 2.1 min.", "BoltzTraP2, band interpolation and Boltzmann transport, 2 runs (2 atoms, 12 bands): 23 s (245 irreducible k-points) and 29 s (630 irreducible k-points) on 4 vCPUs (Intel Xeon).", "Together these used 12 vCPU-minutes."]}}